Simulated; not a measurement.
{"material": "amorphous Hf₀.₉In₀.₁O₁.₉₅ on Si", "family": "amorphous insulators on silicon, germanium and other cubic channels", "design": {"channel": "Si", "host": "Hf", "guest": "In", "share": 0.1, "nitrogen": 0}, "what": "one periodic stack of amorphous Hf₀.₉In₀.₁O₁.₉₅ and Si(001), with two interfaces", "formula": "Hf34In4O90Si88", "method": "A stack is periodic, with two abrupt interfaces on Si(001), and has no native oxide, interlayer, hydrogen or fixed charge. The insulator has just enough extra anions to take the electrons of the faces' cut bonds. The insulator was melted and quenched between the faces by the learned potential PET-MAD, with every mass set to 25 u, under restraints that keep the channel whole, its back bonds free of anions, the anions apart and the film unpolarised. Then r²SCAN relaxed it for up to about eight steps at one k-point, with the channel's inner planes held, and lined up the two sides by the potentials at their atoms. The insulator's edges are medians over 6 cells of the glass alone, which PET-MAD quenched and r²SCAN relaxed. They are from PBE0 with 1/ε∞ of exact exchange, in one snapshot of PET-MAD's zero-point and 300 K vibrations. The channel's edges are HSE06's at r²SCAN's lattice, with the valence edge raised as spin–orbit coupling raises r²SCAN's. The code is our DFT code, but for the channel's lattice and spin–orbit shift and the glass's ε∞, which are VASP's.", "check_against_measurements": {"summary": "This method failed its check, against internal photoemission from one group on 12 channels and photoemission from seven groups on silicon. Between channels, a change in the insulator's conduction edge over the channel's valence edge was 0.68 eV off (root mean square), where 0.5 was allowed and predicting no change gives 0.70. A change of insulator was 0.69 eV off for electrons, against 0.64, and 0.87 for holes, against 0.92. Without silica, both were about twice as far off as predicting no change. Against internal photoemission, the conduction edges of insulators other than silica lay 0.5 eV too low on silicon, on average, and 0.5 eV too high on germanium. Barriers for holes were 0.7 eV too high on average, and Al₂O₃'s and HfO₂'s on silicon 0.9 to 2.3 eV too high. Nine of the alloy channels weren't compared, SiGe among them. The channel's gap, which the barrier for electrons subtracts, is unchecked, as are the density, the permittivity and the bonds.", "properties": {}}, "caveats": ["The potential feels no long-range field, and it sets where the ions near the interface end up, and so the interface's dipole. Melting eight pairs again in r²SCAN moved their mean barriers by up to 0.7 eV, and the standard errors leave that out.", "A stack has a gap if r²SCAN gives it over 0.3 eV at its one k-point. The others are averaged in, and the mean is unsound if they are the majority.", "By our own rule, a cell is partly crystallised if its cations' strongest Bragg peak is over half a perfect crystal's. Glassy ones have 0.15 to 0.4 of it, and some lie between.", "The hybrid's gaps of these glasses can miss those of real films by about 2 eV either way. Silica's is 9.9 eV against a measured 8.9 (Afanas'ev and Stesmans, 2000)."], "against_photoemission": "This very pair wasn't compared. In the check's HfO₂ on Si, the insulator's conduction edge over the channel's valence edge is 0.65 eV below the median of 3 series of measurements (whose values span 0.1 eV), and the barrier for holes is 1.12 eV above the median of 6 series of measurements (whose values span 0.6 eV). In the check's Hf₀.₉Si₀.₁O₂ on Si, the insulator's conduction edge over the channel's valence edge is 0.25 eV below one group's measured value, and the barrier for holes is 0.63 eV above one group's measured value. This design may miss by another amount.", "this_stack": {"electron_barrier_ev": 0.871, "hole_barrier_ev": 3.713, "r2scan_gap_at_one_k_point_ev": 1.26}, "mean_of_all_stacks": {"electron_barrier_ev": 1.417, "hole_barrier_ev": 3.167, "percent_with_a_gap": 50.0}, "partly_crystallised": false, "strongest_bragg_peak_of_the_cations": 0.267, "mean_atom_of_the_channel_faces": {"bonds_to_insulator_anions": 2.0, "bonds_to_insulator_cations": 0.0, "bonds_along_the_face": 0.0, "share_with_under_four_bonds": 0.0}, "largest_force_left_ev_angstrom": 0.088, "quench_ps": 14.1, "structure_from_learned_potential": {"lattice_angstrom": [[10.88, 0.0, 0.0], [0.0, 10.88, 0.0], [0.0, 0.0, 29.984]], "sites_fractional": [["Si", 0.9734, 0.9792, 0.4528], ["Si", 0.2834, 0.263, 0.4619], ["Si", 0.9907, 0.4841, 0.4571], ["Si", 0.2743, 0.7757, 0.4541], ["Si", 0.4799, 0.9804, 0.4504], ["Si", 0.7827, 0.2722, 0.4509], ["Si", 0.4986, 0.4646, 0.4563], ["Si", 0.7661, 0.7663, 0.4508], ["Si", 0.1351, 0.3714, 0.4144], ["Si", 0.3735, 0.1263, 0.4088], ["Si", 0.1276, 0.8777, 0.4095], ["Si", 0.3837, 0.621, 0.4141], ["Si", 0.6296, 0.3669, 0.4062], ["Si", 0.8797, 0.1244, 0.4064], ["Si", 0.6236, 0.8728, 0.4068], ["Si", 0.8822, 0.6238, 0.4098], ["Si", 0.0078, 0.2537, 0.3643], ["Si", 0.2481, 0.0032, 0.3632], ["Si", 0.0028, 0.7511, 0.3637], ["Si", 0.2531, 0.5005, 0.3664], ["Si", 0.4998, 0.2465, 0.3623], ["Si", 0.7485, 0.0016, 0.3626], ["Si", 0.4985, 0.7453, 0.3636], ["Si", 0.7526, 0.502, 0.3636], ["Si", 0.125, 0.125, 0.3175], ["Si", 0.375, 0.375, 0.3175], ["Si", 0.125, 0.625, 0.3175], ["Si", 0.375, 0.875, 0.3175], ["Si", 0.625, 0.125, 0.3175], ["Si", 0.875, 0.375, 0.3175], ["Si", 0.625, 0.625, 0.3175], ["Si", 0.875, 0.875, 0.3175], ["Si", 0.0, 0.0, 0.2721], ["Si", 0.25, 0.25, 0.2721], ["Si", 0.0, 0.5, 0.2721], ["Si", 0.25, 0.75, 0.2721], ["Si", 0.5, 0.0, 0.2721], ["Si", 0.75, 0.25, 0.2721], ["Si", 0.5, 0.5, 0.2721], ["Si", 0.75, 0.75, 0.2721], ["Si", 0.125, 0.375, 0.2268], ["Si", 0.375, 0.125, 0.2268], ["Si", 0.125, 0.875, 0.2268], ["Si", 0.375, 0.625, 0.2268], ["Si", 0.625, 0.375, 0.2268], ["Si", 0.875, 0.125, 0.2268], ["Si", 0.625, 0.875, 0.2268], ["Si", 0.875, 0.625, 0.2268], ["Si", 0.0, 0.25, 0.1814], ["Si", 0.25, 0.0, 0.1814], ["Si", 0.0, 0.75, 0.1814], ["Si", 0.25, 0.5, 0.1814], ["Si", 0.5, 0.25, 0.1814], ["Si", 0.75, 0.0, 0.1814], ["Si", 0.5, 0.75, 0.1814], ["Si", 0.75, 0.5, 0.1814], ["Si", 0.125, 0.125, 0.1361], ["Si", 0.375, 0.375, 0.1361], ["Si", 0.125, 0.625, 0.1361], ["Si", 0.375, 0.875, 0.1361], ["Si", 0.625, 0.125, 0.1361], ["Si", 0.875, 0.375, 0.1361], ["Si", 0.625, 0.625, 0.1361], ["Si", 0.875, 0.875, 0.1361], ["Si", 0.0011, 0.9976, 0.0919], ["Si", 0.2438, 0.254, 0.0902], ["Si", 0.0, 0.5012, 0.0873], ["Si", 0.2541, 0.7471, 0.0884], ["Si", 0.5036, 0.9961, 0.0893], ["Si", 0.7489, 0.2506, 0.0907], ["Si", 0.4999, 0.5028, 0.0896], ["Si", 0.7526, 0.7469, 0.092], ["Si", 0.1179, 0.3719, 0.0391], ["Si", 0.374, 0.1269, 0.0484], ["Si", 0.1262, 0.8755, 0.0458], ["Si", 0.3796, 0.6248, 0.0397], ["Si", 0.6291, 0.3786, 0.0453], ["Si", 0.8708, 0.1183, 0.0477], ["Si", 0.6327, 0.8645, 0.0446], ["Si", 0.8751, 0.6336, 0.043], ["Si", 0.0068, 0.2097, 0.9978], ["Si", 0.2332, 0.0217, 0.0033], ["Si", 0.9843, 0.78, 0.9975], ["Si", 0.2719, 0.4754, 0.9961], ["Si", 0.4801, 0.2692, 0.0047], ["Si", 0.7702, 0.9779, 0.9999], ["Si", 0.5397, 0.7229, 0.9944], ["Si", 0.7425, 0.5131, 0.998], ["O", 0.7177, 0.259, 0.7748], ["O", 0.3523, 0.6248, 0.6667], ["O", 0.7555, 0.9818, 0.5498], ["O", 0.2044, 0.7377, 0.499], ["Hf", 0.7088, 0.7956, 0.6726], ["O", 0.8201, 0.4088, 0.8436], ["O", 0.4915, 0.9766, 0.7654], ["O", 0.6576, 0.2063, 0.5797], ["Hf", 0.7127, 0.3559, 0.717], ["O", 0.5342, 0.0471, 0.4951], ["O", 0.5895, 0.8524, 0.8403], ["O", 0.6632, 0.4879, 0.7638], ["O", 0.6982, 0.0184, 0.9548], ["O", 0.0317, 0.5166, 0.5079], ["Hf", 0.4401, 0.816, 0.8003], ["In", 0.4443, 0.1356, 0.7968], ["In", 0.3492, 0.5064, 0.6082], ["Hf", 0.7898, 0.8003, 0.5539], ["Hf", 0.0151, 0.4331, 0.5682], ["Hf", 0.9966, 0.487, 0.8337], ["Hf", 0.8146, 0.6177, 0.7569], ["O", 0.5763, 0.1932, 0.8394], ["Hf", 0.5949, 0.9196, 0.9079], ["O", 0.3379, 0.9063, 0.6481], ["Hf", 0.261, 0.2302, 0.5771], ["O", 0.4613, 0.304, 0.7666], ["O", 0.4602, 0.4112, 0.8492], ["O", 0.0866, 0.9523, 0.7769], ["O", 0.9062, 0.0944, 0.6091], ["O", 0.3493, 0.332, 0.6405], ["O", 0.0973, 0.0861, 0.8865], ["O", 0.132, 0.8792, 0.5988], ["O", 0.0515, 0.6469, 0.8558], ["Hf", 0.1635, 0.9774, 0.6522], ["O", 0.3356, 0.5091, 0.7397], ["Hf", 0.4433, 0.7774, 0.6205], ["O", 0.1136, 0.8254, 0.6958], ["O", 0.2138, 0.7017, 0.7807], ["O", 0.3043, 0.9105, 0.83], ["Hf", 0.795, 0.8332, 0.8281], ["O", 0.3778, 0.3702, 0.9877], ["O", 0.8936, 0.2641, 0.7125], ["Hf", 0.5327, 0.2612, 0.6318], ["O", 0.4775, 0.6351, 0.7896], ["O", 0.2561, 0.1576, 0.8037], ["Hf", 0.1283, 0.7411, 0.5588], ["O", 0.7709, 0.6552, 0.8199], ["O", 0.8384, 0.1429, 0.8737], ["O", 0.7735, 0.8884, 0.8922], ["O", 0.5746, 0.9193, 0.662], ["O", 0.6957, 0.2251, 0.6672], ["O", 0.8131, 0.4428, 0.9577], ["O", 0.881, 0.7272, 0.7001], ["In", 0.8439, 0.1441, 0.8036], ["Hf", 0.9247, 0.0082, 0.9061], ["O", 0.6625, 0.7187, 0.7322], ["Hf", 0.1382, 0.1185, 0.7536], ["O", 0.5342, 0.4163, 0.5915], ["O", 0.989, 0.4157, 0.6417], ["O", 0.9913, 0.0422, 0.5017], ["Hf", 0.9556, 0.8862, 0.7316], ["Hf", 0.4862, 0.2418, 0.8967], ["O", 0.1225, 0.1166, 0.9882], ["O", 0.3249, 0.683, 0.5815], ["O", 0.5394, 0.4173, 0.6897], ["O", 0.8185, 0.968, 0.7796], ["Hf", 0.2706, 0.0037, 0.893], ["O", 0.0512, 0.6108, 0.5979], ["O", 0.0161, 0.3576, 0.8837], ["O", 0.8039, 0.7246, 0.6176], ["Hf", 0.6366, 0.3736, 0.8237], ["O", 0.1714, 0.1325, 0.6188], ["Hf", 0.1188, 0.8137, 0.8255], ["O", 0.9435, 0.7582, 0.7812], ["Hf", 0.3422, 0.5259, 0.8174], ["Hf", 0.0229, 0.3967, 0.7089], ["O", 0.8239, 0.4531, 0.5691], ["Hf", 0.4391, 0.986, 0.7004], ["Hf", 0.8343, 0.323, 0.9075], ["O", 0.3164, 0.6532, 0.8608], ["O", 0.811, 0.9524, 0.6889], ["O", 0.8978, 0.9036, 0.9767], ["O", 0.8654, 0.877, 0.4601], ["O", 0.6369, 0.6124, 0.981], ["O", 0.9577, 0.7848, 0.5406], ["O", 0.957, 0.4848, 0.7675], ["O", 0.2932, 0.9735, 0.9572], ["O", 0.4336, 0.1451, 0.588], ["O", 0.6523, 0.3394, 0.894], ["Hf", 0.5043, 0.6073, 0.7188], ["O", 0.4615, 0.1679, 0.6882], ["O", 0.7174, 0.7251, 0.5002], ["Hf", 0.5741, 0.0391, 0.5572], ["O", 0.21, 0.4091, 0.5745], ["O", 0.548, 0.8635, 0.5748], ["O", 0.9615, 0.9027, 0.8526], ["O", 0.2557, 0.2036, 0.5106], ["O", 0.3877, 0.3702, 0.471], ["O", 0.8778, 0.3845, 0.4607], ["In", 0.179, 0.6661, 0.9124], ["Hf", 0.1471, 0.2478, 0.8536], ["O", 0.519, 0.7978, 0.9474], ["O", 0.2626, 0.0414, 0.7126], ["O", 0.5289, 0.2092, 0.9591], ["O", 0.015, 0.2593, 0.5522], ["O", 0.023, 0.2083, 0.7996], ["O", 0.404, 0.782, 0.728], ["O", 0.3009, 0.2133, 0.8895], ["O", 0.0386, 0.7083, 0.9564], ["O", 0.1755, 0.2958, 0.7208], ["O", 0.8209, 0.4994, 0.6953], ["Hf", 0.2257, 0.6858, 0.715], ["O", 0.3804, 0.8774, 0.4672], ["Hf", 0.366, 0.3354, 0.7123], ["Hf", 0.9354, 0.6018, 0.6501], ["Hf", 0.8557, 0.1207, 0.6688], ["O", 0.0224, 0.0553, 0.6984], ["O", 0.571, 0.6758, 0.6544], ["O", 0.4634, 0.0417, 0.8916], ["O", 0.5887, 0.4747, 0.4998], ["Hf", 0.8883, 0.1314, 0.5446], ["O", 0.9284, 0.1989, 0.9505], ["Hf", 0.673, 0.3801, 0.5476], ["O", 0.2327, 0.5184, 0.9474], ["O", 0.1768, 0.4229, 0.8241], ["O", 0.1666, 0.8498, 0.8919], ["O", 0.0823, 0.5751, 0.6948], ["O", 0.7564, 0.234, 0.5044]]}, "structure_after_r2scan": {"lattice_angstrom": [[10.88, 0.0, 0.0], [0.0, 10.88, 0.0], [0.0, 0.0, 29.984]], "sites_fractional": [["Si", 0.9703, 0.9817, 0.4532], ["Si", 0.2797, 0.265, 0.4593], ["Si", 0.9887, 0.4863, 0.456], ["Si", 0.2723, 0.7788, 0.454], ["Si", 0.477, 0.9819, 0.4489], ["Si", 0.7809, 0.2749, 0.4508], ["Si", 0.4941, 0.4659, 0.4553], ["Si", 0.7641, 0.7688, 0.4507], ["Si", 0.1329, 0.374, 0.4137], ["Si", 0.3713, 0.1275, 0.4078], ["Si", 0.1253, 0.8795, 0.4101], ["Si", 0.3815, 0.6231, 0.4145], ["Si", 0.6274, 0.3687, 0.4065], ["Si", 0.8774, 0.1257, 0.4068], ["Si", 0.6219, 0.8736, 0.4068], ["Si", 0.88, 0.6262, 0.41], ["Si", 0.0064, 0.2538, 0.3641], ["Si", 0.2467, 0.0023, 0.3627], ["Si", 0.0022, 0.7519, 0.3636], ["Si", 0.2532, 0.5015, 0.3659], ["Si", 0.4999, 0.2469, 0.3619], ["Si", 0.7481, 0.0012, 0.3624], ["Si", 0.4977, 0.7454, 0.3634], ["Si", 0.7524, 0.5021, 0.3634], ["Si", 0.125, 0.125, 0.3175], ["Si", 0.375, 0.375, 0.3175], ["Si", 0.125, 0.625, 0.3175], ["Si", 0.375, 0.875, 0.3175], ["Si", 0.625, 0.125, 0.3175], ["Si", 0.875, 0.375, 0.3175], ["Si", 0.625, 0.625, 0.3175], ["Si", 0.875, 0.875, 0.3175], ["Si", 0.0, 0.0, 0.2721], ["Si", 0.25, 0.25, 0.2721], ["Si", 0.0, 0.5, 0.2721], ["Si", 0.25, 0.75, 0.2721], ["Si", 0.5, 0.0, 0.2721], ["Si", 0.75, 0.25, 0.2721], ["Si", 0.5, 0.5, 0.2721], ["Si", 0.75, 0.75, 0.2721], ["Si", 0.125, 0.375, 0.2268], ["Si", 0.375, 0.125, 0.2268], ["Si", 0.125, 0.875, 0.2268], ["Si", 0.375, 0.625, 0.2268], ["Si", 0.625, 0.375, 0.2268], ["Si", 0.875, 0.125, 0.2268], ["Si", 0.625, 0.875, 0.2268], ["Si", 0.875, 0.625, 0.2268], ["Si", 0.0, 0.25, 0.1814], ["Si", 0.25, 0.0, 0.1814], ["Si", 0.0, 0.75, 0.1814], ["Si", 0.25, 0.5, 0.1814], ["Si", 0.5, 0.25, 0.1814], ["Si", 0.75, 0.0, 0.1814], ["Si", 0.5, 0.75, 0.1814], ["Si", 0.75, 0.5, 0.1814], ["Si", 0.125, 0.125, 0.1361], ["Si", 0.375, 0.375, 0.1361], ["Si", 0.125, 0.625, 0.1361], ["Si", 0.375, 0.875, 0.1361], ["Si", 0.625, 0.125, 0.1361], ["Si", 0.875, 0.375, 0.1361], ["Si", 0.625, 0.625, 0.1361], ["Si", 0.875, 0.875, 0.1361], ["Si", 0.0001, 0.998, 0.0919], ["Si", 0.2432, 0.2539, 0.0902], ["Si", 0.0003, 0.5014, 0.0874], ["Si", 0.2534, 0.7471, 0.0885], ["Si", 0.5022, 0.9972, 0.0896], ["Si", 0.7478, 0.2515, 0.091], ["Si", 0.4995, 0.5029, 0.0896], ["Si", 0.7518, 0.7474, 0.0921], ["Si", 0.1176, 0.3719, 0.0388], ["Si", 0.3726, 0.1267, 0.048], ["Si", 0.1248, 0.8749, 0.0458], ["Si", 0.378, 0.6249, 0.0394], ["Si", 0.6276, 0.3778, 0.045], ["Si", 0.8687, 0.1195, 0.0481], ["Si", 0.6298, 0.8656, 0.0449], ["Si", 0.8739, 0.633, 0.0433], ["Si", 0.0052, 0.2097, 0.9986], ["Si", 0.2299, 0.0222, 0.0038], ["Si", 0.981, 0.7798, 0.9984], ["Si", 0.2717, 0.4744, 0.996], ["Si", 0.478, 0.2696, 0.0047], ["Si", 0.7681, 0.9788, 0.001], ["Si", 0.5382, 0.7234, 0.9954], ["Si", 0.7395, 0.515, 0.999], ["O", 0.7061, 0.2603, 0.7747], ["O", 0.3408, 0.6317, 0.666], ["O", 0.7497, 0.9905, 0.55], ["O", 0.2008, 0.7422, 0.4991], ["Hf", 0.6991, 0.7986, 0.6721], ["O", 0.8156, 0.4077, 0.8441], ["O", 0.484, 0.9825, 0.7653], ["O", 0.6471, 0.2138, 0.5792], ["Hf", 0.7014, 0.3595, 0.7171], ["O", 0.5325, 0.054, 0.4927], ["O", 0.5853, 0.8565, 0.8404], ["O", 0.6594, 0.4882, 0.7658], ["O", 0.6994, 0.0208, 0.9547], ["O", 0.0279, 0.5201, 0.5073], ["Hf", 0.4381, 0.8204, 0.7998], ["In", 0.4343, 0.1385, 0.7989], ["In", 0.3451, 0.5123, 0.6071], ["Hf", 0.786, 0.8089, 0.5529], ["Hf", 0.0098, 0.438, 0.5674], ["Hf", 0.9909, 0.4869, 0.8332], ["Hf", 0.8043, 0.6196, 0.7571], ["O", 0.5693, 0.1971, 0.8402], ["Hf", 0.5916, 0.9232, 0.9096], ["O", 0.3285, 0.9131, 0.6484], ["Hf", 0.2422, 0.2343, 0.5739], ["O", 0.4414, 0.3026, 0.7659], ["O", 0.4556, 0.4167, 0.8486], ["O", 0.0789, 0.9517, 0.7769], ["O", 0.8967, 0.1038, 0.6099], ["O", 0.3405, 0.3402, 0.6404], ["O", 0.0913, 0.0855, 0.8872], ["O", 0.1287, 0.8832, 0.5987], ["O", 0.0425, 0.6467, 0.856], ["Hf", 0.154, 0.9828, 0.6524], ["O", 0.3239, 0.5138, 0.7382], ["Hf", 0.4339, 0.7873, 0.6194], ["O", 0.1018, 0.8295, 0.6953], ["O", 0.1971, 0.6983, 0.7799], ["O", 0.2998, 0.9084, 0.8293], ["Hf", 0.7888, 0.8345, 0.8287], ["O", 0.3785, 0.3704, 0.9849], ["O", 0.8814, 0.2692, 0.7125], ["Hf", 0.52, 0.2648, 0.6302], ["O", 0.4673, 0.6387, 0.7882], ["O", 0.2452, 0.1543, 0.8049], ["Hf", 0.124, 0.7452, 0.5585], ["O", 0.7635, 0.6558, 0.8205], ["O", 0.8304, 0.142, 0.8745], ["O", 0.7684, 0.8881, 0.8928], ["O", 0.5643, 0.9228, 0.6625], ["O", 0.683, 0.229, 0.667], ["O", 0.8099, 0.4454, 0.958], ["O", 0.8706, 0.7299, 0.6994], ["In", 0.8328, 0.1476, 0.8047], ["Hf", 0.9176, 0.0084, 0.9071], ["O", 0.6516, 0.7187, 0.731], ["Hf", 0.1274, 0.1193, 0.7546], ["O", 0.5285, 0.4241, 0.5921], ["O", 0.9801, 0.4199, 0.6412], ["O", 0.9875, 0.0462, 0.5024], ["Hf", 0.9452, 0.8889, 0.7315], ["Hf", 0.4805, 0.2457, 0.898], ["O", 0.1196, 0.116, 0.9874], ["O", 0.3178, 0.6891, 0.5811], ["O", 0.529, 0.4254, 0.6912], ["O", 0.8111, 0.9707, 0.7803], ["Hf", 0.2657, 0.0043, 0.8936], ["O", 0.0423, 0.615, 0.5973], ["O", 0.0104, 0.3594, 0.8842], ["O", 0.7939, 0.7313, 0.6164], ["Hf", 0.6325, 0.3776, 0.8251], ["O", 0.1663, 0.137, 0.6198], ["Hf", 0.1125, 0.8133, 0.8259], ["O", 0.931, 0.7613, 0.7807], ["Hf", 0.3341, 0.5273, 0.8165], ["Hf", 0.012, 0.4003, 0.7084], ["O", 0.8193, 0.455, 0.569], ["Hf", 0.4291, 0.9922, 0.7006], ["Hf", 0.8299, 0.3246, 0.9088], ["O", 0.304, 0.6509, 0.8602], ["O", 0.8002, 0.9554, 0.6886], ["O", 0.8944, 0.9043, 0.9776], ["O", 0.8612, 0.8806, 0.4621], ["O", 0.6347, 0.6135, 0.9808], ["O", 0.9538, 0.7927, 0.5412], ["O", 0.948, 0.4877, 0.7671], ["O", 0.2894, 0.9741, 0.9572], ["O", 0.4212, 0.1548, 0.5847], ["O", 0.6471, 0.3425, 0.895], ["Hf", 0.4905, 0.6121, 0.7167], ["O", 0.4501, 0.1723, 0.6865], ["O", 0.7146, 0.7282, 0.5005], ["Hf", 0.566, 0.0484, 0.555], ["O", 0.2044, 0.4159, 0.5736], ["O", 0.5337, 0.876, 0.5739], ["O", 0.9561, 0.902, 0.8534], ["O", 0.2466, 0.2051, 0.5077], ["O", 0.3842, 0.3709, 0.4707], ["O", 0.8777, 0.3853, 0.4615], ["In", 0.1709, 0.6653, 0.9131], ["Hf", 0.1392, 0.2477, 0.8547], ["O", 0.5167, 0.7999, 0.9481], ["O", 0.2526, 0.0467, 0.713], ["O", 0.527, 0.2058, 0.9592], ["O", 0.0213, 0.2601, 0.5543], ["O", 0.0127, 0.2109, 0.8004], ["O", 0.3913, 0.7876, 0.7282], ["O", 0.2953, 0.2157, 0.889], ["O", 0.0308, 0.7104, 0.9558], ["O", 0.163, 0.2987, 0.7211], ["O", 0.8098, 0.5023, 0.6946], ["Hf", 0.2133, 0.6896, 0.7145], ["O", 0.3781, 0.8807, 0.4679], ["Hf", 0.3522, 0.3391, 0.7114], ["Hf", 0.9247, 0.6046, 0.6492], ["Hf", 0.8431, 0.1251, 0.6693], ["O", 0.0104, 0.0599, 0.6994], ["O", 0.5592, 0.6824, 0.6527], ["O", 0.4587, 0.0433, 0.8917], ["O", 0.5823, 0.478, 0.4996], ["Hf", 0.8855, 0.137, 0.5444], ["O", 0.9248, 0.2007, 0.9512], ["Hf", 0.6664, 0.3855, 0.5474], ["O", 0.2283, 0.5185, 0.9475], ["O", 0.1696, 0.4226, 0.8237], ["O", 0.1636, 0.8496, 0.8917], ["O", 0.0703, 0.5793, 0.6944], ["O", 0.7551, 0.2388, 0.5052]]}, "definitions": "The barrier for holes is the channel's valence edge less the insulator's, and that for electrons is the insulator's conduction edge less the channel's. By our own rule, the glass's valence edge passes over one filled level for every 20 anions, which in oxides usually puts it 0.2 to 0.7 eV under the highest, and with nitrogen can put it further. Its conduction edge passes over up to as many empty levels that are spread over fewer than ten atoms.", "run_times": ["r²SCAN and HSE06 on the channel's crystal in our DFT code (8 atoms): 26 s on 16 vCPUs (Intel Xeon).", "melt, quench and vibrations of the glass with PET-MAD, 6 runs (106 atoms): 1,585 to 1,782 s each on 4 vCPUs (AMD EPYC, Intel Xeon).", "r²SCAN relaxation of the glass in our DFT code, 6 runs (106 atoms): 212 to 595 s each on 16 vCPUs (AMD EPYC).", "levels of the glass in our DFT code, once with HSE06 and twice with dielectric-dependent PBE0, 6 runs (106 atoms): 540 to 1,050 s each on 16 vCPUs (AMD EPYC).", "melt and quench of the insulator on the channel with PET-MAD, 10 runs (216 atoms): 1,036 to 1,395 s each on 16 vCPUs (AMD EPYC).", "r²SCAN relaxation of the stack in our DFT code, 10 runs (216 atoms): 170 to 409 s each on 16 vCPUs (AMD EPYC, Intel Xeon)."]}